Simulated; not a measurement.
{"formula": "C17H17N3O2S", "space_group": "P2_1", "property": "electric field gradients and quadrupole couplings", "method": {"name": "r²SCAN+rVV10", "program": "dft", "known_error": "In our tests on 74 crystals, 83 quadrupole couplings of various elements lay typically 10% from the measured ones, and within 25% four times in five, though small ones can be far off."}, "notes": ["The gradients are for atoms at rest. Vzz is the tensor's principal value of largest size. A coupling is the size of eQVzz/h, for the isotope's tabulated quadrupole moment Q (Stone, IAEA, INDC(NDS)-0833, 2021). A site's number counts its element's sites in the structure's order.", "Our tests had no ²H, and no ¹⁴N in a molecule. Where water or a CH₃, NH₃ or NH₄ group turns, a measured coupling is an average, and can be far smaller.", "The remaining notes are on the crystal's structure and ground state.", "In a crystal of molecules, the gap in r²SCAN+rVV10 was typically 35 to 45% narrower than by G₀W₀ in our tests."], "caution": "Some of these results are doubtful; see the notes after them.", "structure": {"cell": {"a": 9.785, "b": 7.783, "c": 11.541, "beta": 112.37}, "sites": [["C", "2a", 0.0176, 0, 0.4753], ["C", "2a", 0.0143, 0.3623, 0.2332], ["C", "2a", 0.0237, 0.9757, 0.9706], ["C", "2a", 0.0665, 0.85, 0.3117], ["C", "2a", 0.071, 0.4432, 0.1531], ["C", "2a", 0.0838, 0.3228, 0.7528], ["C", "2a", 0.117, 0.9383, 0.4252], ["C", "2a", 0.1337, 0.815, 0.8087], ["C", "2a", 0.1331, 0.4749, 0.5885], ["C", "2a", 0.1714, 0.9262, 0.0131], ["C", "2a", 0.1819, 0.3872, 0.7023], ["C", "2a", 0.2267, 0.8455, 0.9324], ["C", "2a", 0.2325, 0.486, 0.1973], ["C", "2a", 0.3151, 0.3438, 0.1591], ["C", "2a", 0.4103, 0.1573, 0.7369], ["C", "2a", 0.4697, 0.0326, 0.8195], ["C", "2a", 0.4836, 0.3638, 0.2133], ["H", "2a", 0.0186, 0.5406, 0.9665], ["H", "2a", 0.0573, 0.0682, 0.5639], ["H", "2a", 0.0869, 0.3365, 0.3295], ["H", "2a", 0.1244, 0.2535, 0.8409], ["H", "2a", 0.1442, 0.8025, 0.2729], ["H", "2a", 0.1761, 0.7548, 0.7444], ["H", "2a", 0.2127, 0.5251, 0.5526], ["H", "2a", 0.2343, 0.9583, 0.4751], ["H", "2a", 0.2448, 0.9511, 0.1092], ["H", "2a", 0.2478, 0.6078, 0.1564], ["H", "2a", 0.2789, 0.5019, 0.2993], ["H", "2a", 0.2783, 0.3386, 0.0573], ["H", "2a", 0.2888, 0.2188, 0.189], ["H", "2a", 0.3421, 0.8087, 0.9662], ["H", "2a", 0.3895, 0.1483, 0.6379], ["H", "2a", 0.471, 0.7614, 0.8266], ["H", "2a", 0.4907, 0.0513, 0.918], ["O", "2a", 0.401, 0.351, 0.9177], ["O", "2a", 0.4505, 0.4839, 0.7411], ["N", "2a", 0.4474, 0.1569, 0.4559], ["N", "2a", 0.4509, 0.8456, 0.6486], ["N", "2a", 0.4913, 0.2452, 0.3995], ["S", "2a", 0.3734, 0.3573, 0.7854]], "relaxed_in": "r²SCAN+rVV10", "starting_structure": "a measured one from the Crystallography Open Database"}, "values": {"sites": {"C1": {"Vzz_1e21_V_per_m2": 3.1, "asymmetry": 0.09}, "C2": {"Vzz_1e21_V_per_m2": 2.69, "asymmetry": 0.25}, "C3": {"Vzz_1e21_V_per_m2": 2.74, "asymmetry": 0.17}, "C4": {"Vzz_1e21_V_per_m2": 3.05, "asymmetry": 0.1}, "C5": {"Vzz_1e21_V_per_m2": 2.91, "asymmetry": 0.32}, "C6": {"Vzz_1e21_V_per_m2": 3.23, "asymmetry": 0.19}, "C7": {"Vzz_1e21_V_per_m2": 3.67, "asymmetry": 0.06}, "C8": {"Vzz_1e21_V_per_m2": 3.07, "asymmetry": 0.14}, "C9": {"Vzz_1e21_V_per_m2": 3.08, "asymmetry": 0.19}, "C10": {"Vzz_1e21_V_per_m2": 3.02, "asymmetry": 0.15}, "C11": {"Vzz_1e21_V_per_m2": -2.12, "asymmetry": 0.22}, "C12": {"Vzz_1e21_V_per_m2": 2.97, "asymmetry": 0.07}, "C13": {"Vzz_1e21_V_per_m2": -0.65, "asymmetry": 0.47}, "C14": {"Vzz_1e21_V_per_m2": 1.16, "asymmetry": 0.9}, "C15": {"Vzz_1e21_V_per_m2": -2.18, "asymmetry": 0.05}, "C16": {"Vzz_1e21_V_per_m2": 4.08, "asymmetry": 0.31}, "C17": {"Vzz_1e21_V_per_m2": 3.57, "asymmetry": 0.24}, "H1": {"Vzz_1e21_V_per_m2": 2.82, "asymmetry": 0.07, "isotope": "2H", "quadrupole_coupling_size_MHz": 0.195, "highest_NQR_line_MHz": 0.149}, "H2": {"Vzz_1e21_V_per_m2": 2.85, "asymmetry": 0.06, "isotope": "2H", "quadrupole_coupling_size_MHz": 0.197, "highest_NQR_line_MHz": 0.151}, "H3": {"Vzz_1e21_V_per_m2": 2.87, "asymmetry": 0.07, "isotope": "2H", "quadrupole_coupling_size_MHz": 0.198, "highest_NQR_line_MHz": 0.152}, "H4": {"Vzz_1e21_V_per_m2": 2.82, "asymmetry": 0.06, "isotope": "2H", "quadrupole_coupling_size_MHz": 0.195, "highest_NQR_line_MHz": 0.149}, "H5": {"Vzz_1e21_V_per_m2": 2.89, "asymmetry": 0.05, "isotope": "2H", "quadrupole_coupling_size_MHz": 0.2, "highest_NQR_line_MHz": 0.152}, "H6": {"Vzz_1e21_V_per_m2": 2.88, "asymmetry": 0.06, "isotope": "2H", "quadrupole_coupling_size_MHz": 0.199, "highest_NQR_line_MHz": 0.152}, "H7": {"Vzz_1e21_V_per_m2": 2.86, "asymmetry": 0.05, "isotope": "2H", "quadrupole_coupling_size_MHz": 0.198, "highest_NQR_line_MHz": 0.151}, "H8": {"Vzz_1e21_V_per_m2": 2.82, "asymmetry": 0.07, "isotope": "2H", "quadrupole_coupling_size_MHz": 0.195, "highest_NQR_line_MHz": 0.149}, "H9": {"Vzz_1e21_V_per_m2": 2.87, "asymmetry": 0.05, "isotope": "2H", "quadrupole_coupling_size_MHz": 0.198, "highest_NQR_line_MHz": 0.151}, "H10": {"Vzz_1e21_V_per_m2": 2.71, "asymmetry": 0.02, "isotope": "2H", "quadrupole_coupling_size_MHz": 0.187, "highest_NQR_line_MHz": 0.141}, "H11": {"Vzz_1e21_V_per_m2": 2.71, "asymmetry": 0.02, "isotope": "2H", "quadrupole_coupling_size_MHz": 0.188, "highest_NQR_line_MHz": 0.142}, "H12": {"Vzz_1e21_V_per_m2": 2.72, "asymmetry": 0.03, "isotope": "2H", "quadrupole_coupling_size_MHz": 0.188, "highest_NQR_line_MHz": 0.142}, "H13": {"Vzz_1e21_V_per_m2": 2.72, "asymmetry": 0.03, "isotope": "2H", "quadrupole_coupling_size_MHz": 0.188, "highest_NQR_line_MHz": 0.142}, "H14": {"Vzz_1e21_V_per_m2": 2.84, "asymmetry": 0.07, "isotope": "2H", "quadrupole_coupling_size_MHz": 0.196, "highest_NQR_line_MHz": 0.15}, "H15": {"Vzz_1e21_V_per_m2": 2.8, "asymmetry": 0.07, "isotope": "2H", "quadrupole_coupling_size_MHz": 0.193, "highest_NQR_line_MHz": 0.148}, "H16": {"Vzz_1e21_V_per_m2": 2.61, "asymmetry": 0.04, "isotope": "2H", "quadrupole_coupling_size_MHz": 0.18, "highest_NQR_line_MHz": 0.137}, "H17": {"Vzz_1e21_V_per_m2": 2.76, "asymmetry": 0.02, "isotope": "2H", "quadrupole_coupling_size_MHz": 0.191, "highest_NQR_line_MHz": 0.144}, "O1": {"Vzz_1e21_V_per_m2": 12.0, "asymmetry": 0.13, "isotope": "17O", "quadrupole_coupling_size_MHz": 7.45, "highest_NQR_line_MHz": 2.23}, "O2": {"Vzz_1e21_V_per_m2": 11.9, "asymmetry": 0.19, "isotope": "17O", "quadrupole_coupling_size_MHz": 7.37, "highest_NQR_line_MHz": 2.19}, "N1": {"Vzz_1e21_V_per_m2": 4.68, "asymmetry": 0.61, "Vzz_axis": "at 89° to its shortest bond (to N)", "isotope": "14N", "quadrupole_coupling_size_MHz": 2.31, "highest_NQR_line_MHz": 2.09}, "N2": {"Vzz_1e21_V_per_m2": 9.72, "asymmetry": 0.39, "Vzz_axis": "at 17° to its shortest bond (to N)", "isotope": "14N", "quadrupole_coupling_size_MHz": 4.8, "highest_NQR_line_MHz": 4.07}, "N3": {"Vzz_1e21_V_per_m2": 1.45, "asymmetry": 0.88, "Vzz_axis": "at 60° to its shortest bond (to N)", "isotope": "14N", "quadrupole_coupling_size_MHz": 0.717, "highest_NQR_line_MHz": 0.695}, "S": {"Vzz_1e21_V_per_m2": -1.66, "asymmetry": 0.18, "isotope": "33S", "quadrupole_coupling_size_MHz": 2.79, "highest_NQR_line_MHz": 1.4}}}, "ground_state": {"method": "r²SCAN+rVV10", "program": "dft", "energy_above_hull_meV_per_atom": 281, "magnetic_order": "none"}, "notes_on_the_results": {"notes": ["By Löwdin's projections, N1's p orbital along the axis of Vzz holds 1.04 electrons, and the two across it 1.26 each on average; N2's p orbital along the axis of Vzz holds 1.01 electrons, and the two across it 1.43 each on average; N3's p orbital along the axis of Vzz holds 1.16 electrons, and the two across it 1.17 each on average. These counts move charge from anions to cations, so they compare only between sites with like neighbours, and to about 0.03 electron. In our tests such counts followed large changes of a gradient, but not always those of about 10%.", "Where the asymmetry is near 1, Vzz's sign and axis say little."]}, "run_times": {"this_property": ["r²SCAN+rVV10 single point with electric field gradients (80 atoms, 60 k-points): 65 s on 16 vCPUs (Intel Xeon).", "r²SCAN+rVV10 single point (80 atoms, 60 k-points): 41 s on 16 vCPUs (AMD EPYC).", "Together these used 28 vCPU-minutes."]}}